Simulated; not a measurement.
{"formula": "Ca2Cu3ZnSi4", "space_group": "P-4m2", "property": "plasma frequency and Fermi velocity", "method": {"name": "r²SCAN", "program": "The DFT code and BoltzTraP2 26.3.1", "known_error": "In our tests on 28 metals, its plasma frequencies missed the measured ones by 13% in the median and were mostly too high, most of all in the magnets Fe and FeSn, at 1.7 and 2.6 times the measured."}, "notes": ["BoltzTraP2 interpolated the bands from 780 irreducible k-points. The sums over the Fermi surface are at 300 K, without spin–orbit coupling. The plasma frequency is Drude's, unscreened. All electrons are taken to have one mean free path λ, which isn't calculated. Correlations that make electrons heavier are left out."], "values": {"plasma_frequency_eV": 5.08, "rms_fermi_velocity_1e5_m_per_s": 7.29, "resistivity_times_mean_free_path_1e-16_ohm_m2": 14.4, "lowest_plasma_frequency_eV": 4.01, "highest_plasma_frequency_eV": 5.53, "resistivity_times_mean_free_path_along_best_axis_1e-16_ohm_m2": 12.4, "resistivity_times_mean_free_path_along_worst_axis_1e-16_ohm_m2": 21.3}, "structure": {"cell": {"a": 3.964, "c": 10.352}, "sites": [["Ca", "2g", 0, 0.5, 0.2507], ["Cu", "1a", 0, 0, 0], ["Cu", "2g", 0, 0.5, 0.6323], ["Zn", "1b", 0.5, 0.5, 0], ["Si", "1c", 0.5, 0.5, 0.5], ["Si", "1d", 0, 0, 0.5], ["Si", "2g", 0, 0.5, 0.8609]], "relaxed_in": "r²SCAN", "starting_structure": "a calculated one from the Alexandria database"}, "ground_state": {"method": "r²SCAN", "program": "dft", "energy_above_hull_meV_per_atom": 50, "magnetic_order": "none"}, "notes_on_the_results": {"notes": ["The plasma frequency is 5.53 eV in the ab plane and 4.01 along c, with a root mean square of 5.08. On their own k-mesh, these sums have 0.30 states per eV and atom at the Fermi level.", "The resistivity times λ is 12.4 × 10⁻¹⁶ Ω m² in the ab plane and 21.3 along c, with a harmonic mean of 14.4."]}, "run_times": {"this_property": ["r²SCAN single point with band energies (10 atoms, 294 k-points, bands at 56 k-points): 12 s on 4 vCPUs (AMD EPYC).", "r²SCAN single point with band energies, 6 runs (10 atoms, 294 k-points): from 11 s (bands at 140 k-points) to 24 s (bands at 320 k-points) on 16 vCPUs (AMD EPYC), summing to 1.9 min.", "BoltzTraP2, band interpolation and Boltzmann transport, 4 runs (10 atoms, 5 bands): from 7 s (56 irreducible k-points) to 9 s (780 irreducible k-points) on 4 vCPUs (AMD EPYC), summing to 31 s.", "Together these used 33 vCPU-minutes."]}}